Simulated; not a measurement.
{"formula": "Pd14GaAl", "space_group": "P4/mmm", "property": "relaxed structure and formation energy", "method": {"name": "r²SCAN", "program": "dft", "known_error": "On alloys and other crystals with few anions or none in our tests, it missed measured formation enthalpies by 0.05 eV per atom and volumes by 1.5% on average. Its competing phases and elements may have used any of our builds. Put on one zero, their energies agreed within 0.13 meV per atom in nine of ten, but about one magnetic run in fifty ended in another state."}, "notes": ["A learned potential took the relaxation's first steps, and DFT finished it. No distortion of lower symmetry was looked for, except any that an order of spins or orbitals brings, so the crystal may be unstable against one.", "The hull is built from a list of measured and predicted phases of these elements, in the same method. Most of those were relaxed by a learned potential and then loosely by DFT, which in a few left the potential's cell as it was.", "In our tests the cohesive energies of 22 transition metals missed by 0.4 eV per atom on average, and a compound carries its elements' errors in proportion.", "The states at the Fermi level are averaged over about 0.1 eV.", "A label such as Pd1 counts that element's sites, in the structure's order.", "The formation energy is relative to fcc Pd (ferromagnetic in r²SCAN, unlike the real metal; the moments lower that metal by about 10 meV per Pd atom), α-Ga and fcc Al.", "Our list of phases has no other structure of this formula, so none was compared."], "structure": {"cell": {"a": 5.552, "c": 7.647}, "sites": [["Pd", "1a", 0, 0, 0], ["Pd", "1c", 0.5, 0.5, 0], ["Pd", "2e", 0, 0.5, 0.5], ["Pd", "2f", 0, 0.5, 0], ["Pd", "8r", 0.2506, 0.2506, 0.2582], ["Ga", "1b", 0, 0, 0.5], ["Al", "1d", 0.5, 0.5, 0.5]], "relaxed_in": "r²SCAN", "before_relaxation": {"source": "a calculated one from the Alexandria database", "space_group": "P4/mmm", "cell": {"a": 5.649, "c": 7.603}, "sites": [["Pd", "1a", 0, 0, 0], ["Pd", "1c", 0.5, 0.5, 0], ["Pd", "2e", 0, 0.5, 0.5], ["Pd", "2f", 0, 0.5, 0], ["Pd", "8r", 0.2508, 0.2508, 0.2585], ["Ga", "1b", 0, 0, 0.5], ["Al", "1d", 0.5, 0.5, 0.5]]}}, "values": {"formation_energy_eV_per_atom": -0.289, "energy_above_hull_meV_per_atom": 16, "cohesive_energy_eV_per_atom": 4.28, "band_gap_eV": 0.0, "states_at_fermi_level_per_eV_per_atom": 0.98, "unenhanced_sommerfeld_coefficient_mJ_per_K2_per_mol_of_atoms": 2.31, "density_g_per_cm3": 11.18, "volume_Å3_per_atom": 14.73, "magnetic_order": "none", "dimensions_of_bonding": 3, "is_polar": false, "nearest_neighbours_Å": {"Pd–Al": 2.69, "Pd–Ga": 2.7, "Pd–Pd": 2.7}, "neighbours": {"Pd1, Pd2 and Pd4": "12 Pd at 2.78 to 2.79 Å [cuboctahedron]", "Pd3": "8 Pd at 2.70 Å, 2 Ga at 2.78 Å and 2 Al at 2.78 Å [cuboctahedron]", "Pd5": "1 Al at 2.69 Å, 10 Pd at 2.70 to 2.79 Å and 1 Ga at 2.70 Å [cuboctahedron]", "Ga": "12 Pd (8 at 2.70 and 4 at 2.78 Å) [cuboctahedron]", "Al": "12 Pd (8 at 2.69 and 4 at 2.78 Å) [cuboctahedron]"}, "shortest_distances_of_other_pairs_Å": {"Ga–Al": 3.93}, "lowest_mixture_of_other_formulas": [{"formula": "Pd5Al", "space_group": "Pnma", "share_of_atoms": 0.375, "formation_energy_eV_per_atom": -0.463, "structure_is_from": "the Materials Project"}, {"formula": "Pd5Ga", "space_group": "Pnma", "share_of_atoms": 0.375, "formation_energy_eV_per_atom": -0.351, "structure_is_by_analogy": true}, {"formula": "Pd", "share_of_atoms": 0.25}], "energy_above_that_mixture_meV_per_atom": 16}, "notes_on_the_results": {"notes": ["The relaxed crystal is itself among the listed phases, one from Alexandria.", "No lower state came from starting with parallel or opposed spins."]}, "run_times": {"relaxation_and_ground_state": ["The learned potential PET-MAD, first guess at the structure, which DFT may not use (16 atoms): 12 s on 4 vCPUs (AMD EPYC).", "r²SCAN single point, 15 runs (16 atoms): from 18 s (150 k-points, light settings) to 58 s (150 k-points, spin-polarised, light settings) on 4 vCPUs (Intel Xeon), summing to 10 min.", "r²SCAN single point, 6 runs (16 atoms): from 20 s to 58 s (both of those: 150 k-points, spin-polarised, light settings) on 16 vCPUs (Intel Xeon), summing to 3.2 min.", "r²SCAN relaxation (16 atoms, 150 k-points, 5 steps): 17 s on 16 vCPUs (Intel Xeon).", "r²SCAN single point with band energies (16 atoms, 245 k-points, bands at 100 k-points): 25 s on 16 vCPUs (Intel Xeon).", "Together these used 1.7 vCPU-hours."]}}